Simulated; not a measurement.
{"formula": "Nb3O7F", "space_group": "Cm", "property": "spin–orbit splittings at the band edges", "method": {"name": "r²SCAN with spin–orbit coupling", "program": "dft", "known_error": "In our tests on 11 semiconductors with no atom heavier than tellurium, r²SCAN's split-off energies were typically 5% under the measured ones (in Carrier and Wei, arXiv:cond-mat/0403409), while its gaps are usually too narrow, and its spin splittings have had only one test against measurement (Sakano et al., arXiv:1205.3005)."}, "notes": ["The bands, and so the gap, were made self-consistent with spin–orbit coupling, with no atom moved.", "Coordinates of k are in the reciprocal axes of the conventional cell.", "The remaining notes are on the crystal's structure and ground state.", "The gap in r²SCAN is typically 20 to 30% too narrow, by our tests."], "values": {"r²SCAN_gap_without_the_coupling_eV": 2.86, "r²SCAN_gap_with_the_coupling_eV": 2.86, "valence_top_at": "zone-boundary point k = (1, 0, −0.5)", "conduction_bottom_at": "near k = (1, 0.03, 0)", "valence_spin_splitting_meV": 0, "valence_spin_splitting_coefficient_α_eV_Å": "under 0.05", "conduction_spin_splitting_meV": 3, "conduction_spin_splitting_coefficient_α_eV_Å": 0.06}, "measured": ["Measured on Nb3O7F (Cmmm): band gap 3.39 eV (powder, UV-Vis diffuse reflectance)."], "structure": {"cell": {"a": 10.667, "b": 6.418, "c": 3.943, "beta": 90.16}, "sites": [["Nb", "2a", 0, 0, 0], ["Nb", "2a", 0.3019, 0, 0.1137], ["Nb", "2a", 0.6045, 0, 0.0911], ["O", "2a", 0.302, 0, 0.5639], ["O", "2a", 0.6134, 0, 0.5434], ["O", "2a", 0.9913, 0, 0.5493], ["O", "4b", 0.1569, 0.192, 0.0439], ["O", "4b", 0.4475, 0.1922, 0.0556], ["F", "2a", 0.8024, 0, 0.0476]], "relaxed_in": "r²SCAN", "starting_structure": "a guess, made by putting other elements into another crystal's structure, and relaxing or resizing it with learned potentials"}, "ground_state": {"method": "r²SCAN", "program": "dft", "energy_above_hull_meV_per_atom": 1, "magnetic_order": "none"}, "notes_on_the_results": {"notes": ["Without the coupling, neither edge is a threefold level that lies clear of the other bands, so no split-off energy is given.", "Spins at the valence edge: the band's two branches lie within 1 meV of each other. Near the zone-boundary point k = (1, 0, −0.5) they have no splitting that is linear in k, or one with a coefficient under 0.05 eV Å.", "Spins at the conduction edge: the band's two branches lie 3.3 meV apart. The edge lies 0.027 Å⁻¹ from the zone-boundary point k = (1, 0, 0), where time reversal makes them meet, and under 1 meV lower than the band there. Near that point they part by 2αk, with a linear coefficient α of 0.06 eV Å along [0 1 0] and next to nothing across it. The spins keep mostly to one axis, roughly along [0 0 1]. Their component along it makes up 96% of their squared length, with each direction of k weighted by its splitting squared. Rashba's pattern makes up 60% of the spins' squared length, with the same weights."]}, "run_times": {"this_property": ["r²SCAN+SOC single point with band energies (11 atoms, 72 k-points, with a search for the band edges over many further k-points): 24 s on 16 vCPUs (AMD EPYC)."]}}